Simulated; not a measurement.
{"series": "CHCCCH* → 2 CHC*, on the clean faces of conductors", "what_changes": "the face", "about": "These values are gathered from the members' own records, and the series may have further members that aren't given here. A pair of members is compared in the methods that have both. The methods disagree on it if two put it in opposite orders, each by more than any stated margin, and it's otherwise too close to tell if one is within that margin. Signs are counted likewise. A percentage is null where the mean size is within the margin. Agreement between methods doesn't show that they're right.", "quantities": [{"quantity": "the reaction's energy, in eV", "methods_and_checks": ["Plane-wave PAW DFT. rev-vdW-DF2 made the structures and vibrations, from starts that learned potentials proposed, and r²SCAN+rVV10, optB88-vdW and RPBE are single points on those structures. optB88-vdW is close kin to rev-vdW-DF2, so their agreement shows little, and RPBE has no dispersion, so it binds large fragments too weakly. A star marks what is adsorbed. Each fragment is alone in its cell on a clean face, where a film that grows is crowded and rough. Energies are electronic, with no zero-point energy unless they say so. Against 9 binding energies of H, O and small molecules on Ru, Rh and Ir, derived from measurements, the mean absolute error was 0.33 eV (29% of the mean size) in rev-vdW-DF2, 0.49 (43%) in r²SCAN+rVV10, 0.33 (29%) in optB88-vdW and 0.29 (25%) in RPBE. In rev-vdW-DF2, all of them were too strong. RPBE's error is mostly that of NH₃ and two alkanes, which it binds too weakly or not at all. In rev-vdW-DF2, 7 differences between them of over 0.2 eV (0.61 on average) were 25% off, and 100% had the right sign. So rev-vdW-DF2 missed our pass mark (0.2 eV and 25%, with differences under 50% off and 85% right in sign). Trends between faces are barely tested. No measured case had a halogen, a precursor or a large ligand, or was on Mo or a compound."], "members": [{"member": "IrSi(011)", "rev-vdW-DF2": 0.58, "r²SCAN+rVV10": 0.32, "optB88-vdW": 0.72, "RPBE": 0.63}, {"member": "Rh(100)", "rev-vdW-DF2": -0.26, "r²SCAN+rVV10": -0.38, "optB88-vdW": -0.21, "RPBE": -0.28}], "agreement": {"margin": 0.05, "all methods but RPBE": {"on_each_member's_sign": {"agree": 2, "disagree": 0}, "on_each_pair's_order": {"agree": 1, "disagree": 0}}, "all methods": {"on_each_member's_sign": {"agree": 2, "disagree": 0}, "on_each_pair's_order": {"agree": 1, "disagree": 0}}, "r²SCAN+rVV10 against rev-vdW-DF2": {"on_each_member's_sign": {"agree": 2, "disagree": 0}, "on_each_pair's_order": {"agree": 1, "disagree": 0}, "mean_difference": -0.19, "mean_absolute_difference_as_percent_of_the_mean_size": 45.2, "mean_absolute_difference_in_changes_between_members_as_percent_of_their_mean_size": 16.7}, "optB88-vdW against rev-vdW-DF2": {"on_each_member's_sign": {"agree": 2, "disagree": 0}, "on_each_pair's_order": {"agree": 1, "disagree": 0}, "mean_difference": 0.095, "mean_absolute_difference_as_percent_of_the_mean_size": 22.6, "mean_absolute_difference_in_changes_between_members_as_percent_of_their_mean_size": 10.7}, "RPBE against rev-vdW-DF2": {"on_each_member's_sign": {"agree": 2, "disagree": 0}, "on_each_pair's_order": {"agree": 1, "disagree": 0}, "mean_difference": 0.015, "mean_absolute_difference_as_percent_of_the_mean_size": 8.3, "mean_absolute_difference_in_changes_between_members_as_percent_of_their_mean_size": 8.3}}}, {"quantity": "the barrier, as the rise from the reactants to the highest of them, the top and the products, in eV", "methods_and_checks": ["Plane-wave PAW DFT. rev-vdW-DF2 made the structures and vibrations, from starts that learned potentials proposed, and r²SCAN+rVV10, optB88-vdW and RPBE are single points on those structures. optB88-vdW is close kin to rev-vdW-DF2, so their agreement shows little, and RPBE has no dispersion, so it binds large fragments too weakly. A star marks what is adsorbed. Each fragment is alone in its cell on a clean face, where a film that grows is crowded and rough. Energies are electronic, with no zero-point energy unless they say so. Against 15 barriers of small molecules on Ru, Rh, Ir and NiAl, derived from measurements (three are those of functionals that match molecular beams, one of them RPBE), the mean absolute error was 0.41 eV (46% of the mean size) in rev-vdW-DF2, 0.50 (55%) in r²SCAN+rVV10, 0.35 (39%) in optB88-vdW and 0.16 (18%) in RPBE. On average rev-vdW-DF2 put the 7 from the gas 0.56 eV (77%) too low, the 5 splittings on the surface 0.29 eV (31%) too low and the 3 recombinations 0.28 eV (22%) too high. In rev-vdW-DF2, 29 differences between them of over 0.2 eV (0.87 on average) were 58% off, and 86% had the right sign. So rev-vdW-DF2 missed our pass mark (0.2 eV and 25%, with differences under 50% off and 85% right in sign). RPBE met it. Trends between faces are barely tested. No measured case had a halogen, a precursor or a large ligand, or was on Mo or a silicide."], "members": [{"member": "IrSi(011)", "rev-vdW-DF2": 1.79, "r²SCAN+rVV10": 1.82, "optB88-vdW": 1.74, "RPBE": 1.69}, {"member": "Rh(100)", "rev-vdW-DF2": 1.25, "r²SCAN+rVV10": 1.29, "optB88-vdW": 1.31, "RPBE": 1.25}], "agreement": {"margin": 0.05, "all methods but RPBE": {"on_each_member's_sign": {"agree": 2, "disagree": 0}, "on_each_pair's_order": {"agree": 1, "disagree": 0}}, "all methods": {"on_each_member's_sign": {"agree": 2, "disagree": 0}, "on_each_pair's_order": {"agree": 1, "disagree": 0}}, "r²SCAN+rVV10 against rev-vdW-DF2": {"on_each_member's_sign": {"agree": 2, "disagree": 0}, "on_each_pair's_order": {"agree": 1, "disagree": 0}, "mean_difference": 0.035, "mean_absolute_difference_as_percent_of_the_mean_size": 2.3, "mean_absolute_difference_in_changes_between_members_as_percent_of_their_mean_size": 1.9}, "optB88-vdW against rev-vdW-DF2": {"on_each_member's_sign": {"agree": 2, "disagree": 0}, "on_each_pair's_order": {"agree": 1, "disagree": 0}, "mean_difference": 0.005, "mean_absolute_difference_as_percent_of_the_mean_size": 3.6, "mean_absolute_difference_in_changes_between_members_as_percent_of_their_mean_size": 20.4}, "RPBE against rev-vdW-DF2": {"on_each_member's_sign": {"agree": 2, "disagree": 0}, "on_each_pair's_order": {"agree": 1, "disagree": 0}, "mean_difference": -0.05, "mean_absolute_difference_as_percent_of_the_mean_size": 3.3, "mean_absolute_difference_in_changes_between_members_as_percent_of_their_mean_size": 18.5}}}]}